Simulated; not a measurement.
{"formula": "AgCuPSe4", "space_group": "I-4", "property": "optical response and colour of a metal", "method": {"name": "r²SCAN+rVV10", "program": "dft", "known_error": "In our tests on 21 metals, its reflectance near 633 nm missed the measured one by 4 percentage points in the median, but by 19 to 28 in copper, TiN and AuAl₂, and in an earlier test by 38 in VN."}, "notes": ["The spectrum is that of independent particles, without local fields or spin–orbit coupling. The free electrons' damping isn't calculated, but taken as 0.1 eV. The transitions between bands are smeared by 0.1 eV, and their lifetimes, which would smooth peaks and dips, are left out.", "A reflectance is a flat surface's at normal incidence, and the colour is that of its mirror reflection in daylight. They and ε are means over polarisations. The film is free-standing and has that mean ε, and the sunlight is AM1.5G. The sphere is far smaller than the wavelength, and a value for a range is a mean over photon energy. The dip is the lowest clear local minimum from 390 to 750 nm, and its place is only rough.", "The lowest plasmon is taken as the first energy at which ε₁ rises through zero with an ε₂ under 2, or under 5 if that zero is sharp. The strongest peak of energy loss can lie far higher. Over 8 eV ε₁ often grazes zero, so the plasmon can be many eV wide, and another zero could have counted. Its energy hasn't been tested against measurement."], "values": {"unscreened_plasma_energy_of_free_electrons_eV": 1.92, "least_unscreened_plasma_energy_over_polarisations_eV": 1.69, "polarisation_of_plasmon_and_onset": "across c", "lowest_plasmon_eV": 16.7, "interband_onset_eV": null, "reflectance_percent": {"450 nm": 21, "550 nm": 27, "633 nm": 20, "650 nm": 19}, "permittivity_at_633_nm": {"ε1": 6.9, "ε2": 1.2}, "dip_in_reflectance": {"wavelength_nm": 460, "reflectance_percent": 21}, "interband_ε2": {"0.5 eV": 9.9, "0.75 eV": 4.1, "1 eV": 4.9, "1.25 eV": 2.7, "1.5 eV": 1.9, "2 eV": 1.2, "3 eV": 3.3, "5 eV": 6.4}, "colour_CIELAB": {"L*": 57, "a*": -7, "b*": 5, "C*": 9}, "sunlight_absorbed_by_an_opaque_piece_percent": 75, "daylight_through_a_10_nm_film_percent": 65, "width_of_hyperbolic_range_eV": 0.0, "absorption_of_a_small_sphere_in_water_um2_per_um3": {"400 to 700 nm": 6.2, "700 to 1350 nm": 8.1}, "mean_interband_ε2_from_800_to_2500_nm": 4.0}, "structure": {"cell": {"a": 6.094, "c": 9.164}, "sites": [["Ag", "2a", 0, 0, 0], ["Cu", "2b", 0, 0, 0.5], ["P", "2c", 0, 0.5, 0.25], ["Se", "8g", 0.2092, 0.2585, 0.3672]], "relaxed_in": "r²SCAN+rVV10", "starting_structure": "a calculated one from the Alexandria database"}, "ground_state": {"method": "r²SCAN+rVV10", "program": "dft", "energy_above_hull_meV_per_atom": 45, "magnetic_order": "none"}, "notes_on_the_results": {"notes": ["The DFT code found the electrons' ground state again for the spectrum, with its own PAW datasets, at the structure that an earlier build had relaxed. The spectrum's ε₁ includes, at each photon energy, the part from the empty bands above those that are summed, and from the atoms' cores where their datasets allow that.", "The free electrons' plasma energy is 1.92 eV (2.0 across c and 1.7 along c). The plasmon is given for light polarised across c, where the crystal conducts best. That polarisation's ε₁ first rises through zero at 0.82 eV, but with an ε₂ of 5.5 that is too damped to count as a plasmon. The lowest zero that is sharp, or has little loss, is the plasmon at 16.70 eV.", "Up to 8 eV, the mean ε₂ of the transitions between bands has local peaks of 4.6 at 2.4 eV and 9.7 at 4.0 eV. For light polarised across c, the ε₂ of the transitions between bands is already over 1 at 0.3 eV, the lowest energy that is looked at, so no onset is given. A clear window, in which it stays under 1 just above the plasmon, is looked for only where the plasmon lies under 5 eV.", "At 633 nm, depending on the polarisation, it reflects 22% across c and 17% along c, a contrast of 5 points.", "Between 0.5 and 5 eV, a small sphere of it in water absorbs with its most prominent peak at 0.72 eV, where its cross-section for each volume is 16 μm² per μm³ and ε is −2.8 + 4.5i for the polarisation that absorbs most. By 5 eV that cross-section has risen further, to 41. The sphere's plasmon needs ε₁ near −3.5 and a small ε₂.", "ε₁ only grazes zero at the plasmon of 16.70 eV, so a small change in ε₁ would remove that crossing. At energies just above the plasmon it stays under 0.01, and it turns negative again at 16.75 eV. Its widest positive stretch after that is from 17.51 eV to the spectrum's end, at 21.61 eV."]}, "run_times": {"this_property": ["r²SCAN+rVV10 single point with independent-particle optics (7 atoms, 7×7×7 k-mesh, 48 empty bands, k·p interpolation between the k-points): 17 s on 16 vCPUs (Intel Xeon)."]}}